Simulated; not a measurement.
{"formula": "PdBi", "space_group": "Cmc2_1", "property": "orbital make-up of the electronic states", "method": {"name": "r²SCAN, with Löwdin's projections of the states", "program": "our DFT code", "known_error": "In our tests on 61 crystals, our DFT code and VASP agreed within 0.05 eV on a centre and 1 point on a share nine times in ten, but another choice of orbitals often changes a share by 10 to 60% of itself, and typically moves a centre by 0.1 eV, or by 0.3 for an early metal's d and 0.7 for a metal's p."}, "notes": ["Our DFT code projects the states on free atoms' orbitals, made orthogonal by Löwdin's method, and our own script averages over energy, so counts and shares are approximate.", "A shell's centre is the mean energy of the middle 80% of its filled states, over all its element's atoms, and its marks are the means around their 10% and 90% points. Its count includes its share of the bonds, so a formally empty shell has one too.", "Energies are from the Fermi level, and states are counted down to −12 eV, or −17 for Bi 6s and Bi 6p. A shell may have gaps between its marks, so its centre is a mean and needn't be a level. Weight in a distant band can pull a mark far out, and the centre too.", "Densities of states are of both spins, and are converged to about 5%, except beside narrow peaks and in dips. Those at the Fermi level are averaged over about 0.1 eV, so beside a steep edge they take in its tail.", "The rest of the states lies in shells that aren't named, such as most elements' outer s, or in no orbital, as between the atoms. Most metals' empty p shells aren't projected on, so their neighbours' counts and shares take in part of that weight.", "These states are calculated without spin–orbit coupling, which would split Bi 6p."], "values": {"filled_shells": {"Pd 4d": {"electrons_per_atom": 9.4, "centre_eV": -3.01, "lower_mark_eV": -4.6, "upper_mark_eV": -1.6}, "Bi 6s": {"electrons_per_atom": 1.9, "centre_eV": -10.94, "lower_mark_eV": -12.5, "upper_mark_eV": -4.0}, "Bi 6p": {"electrons_per_atom": 3.0, "centre_eV": -3.46, "lower_mark_eV": -6.0, "upper_mark_eV": -0.7}}, "states_at_the_fermi_level_per_eV_per_atom": 0.41, "mean_states_per_eV_per_atom_in_ranges_from_the_fermi_level": {"−1.5 to 0 eV": 0.51, "−0.3 to 0 eV": 0.45, "0 to 0.3 eV": 0.41, "0 to 1.5 eV": 0.41}, "shares_at_the_fermi_level_percent": {"Bi 6p": 56, "Pd 4d": 29, "Bi 6s": 6, "the rest": 8}, "states_at_the_fermi_level_per_eV_per_atom_of_its_element": {"Pd 4d": 0.24, "Bi 6s": 0.052, "Bi 6p": 0.46}}, "structure": {"cell": {"a": 8.769, "b": 7.298, "c": 10.725}, "sites": [["Pd", "4a", 0, 0.0876, 0], ["Pd", "4a", 0, 0.3262, 0.4932], ["Pd", "8b", 0.2454, 0.3794, 0.6671], ["Bi", "4a", 0, 0.1235, 0.7276], ["Bi", "4a", 0, 0.3646, 0.2241], ["Bi", "8b", 0.2278, 0.3778, 0.9445]], "relaxed_in": "r²SCAN", "starting_structure": "a calculated one from the Materials Project"}, "ground_state": {"method": "r²SCAN", "program": "our DFT code", "energy_above_hull_meV_per_atom": 42, "magnetic_order": "none"}, "notes_on_the_results": {"notes": ["Within 1.5 eV of the Fermi level the density of states, per eV and atom and averaged over about 0.1 eV, is highest (0.89) at the lower end of that range. Within 1.5 eV of the Fermi level it is lowest (0.38) at +1.40 eV.", "The remaining notes are on the crystal's structure and ground state.", "The crystal lies 42 meV per atom above another structure of this formula, a measured one (COD 9004224) in space group P6_3/mmc.", "Spin–orbit coupling takes the ground state's density of states at the Fermi level from 0.41 to 0.51 per eV per atom."]}, "run_times": {"this_property": ["Our DFT code, r²SCAN single point with density of states (16 atoms, 196 k-points, 864-point k-mesh for the density of states): 3.1 min on 16 vCPUs (AMD EPYC)."]}}